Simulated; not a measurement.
{"formula": "MgGaAlS4", "space_group": "Imma", "property": "large polarons", "method": {"name": "r²SCAN, by Fröhlich's model and Feynman's solution of it, from the band masses, the Born charges and the vibrations at Γ", "program": "dft", "known_error": "In our tests on six simple semiconductors and halides, the electrons' coupling lay within 20% of the value that follows from measurements in five (listed by Devreese, arXiv:cond-mat/0004497) and was half of it in CuCl (whose measured phonon we took from memory), and holes, edges of d or f bands and compounds of Pb, Bi or Po weren't tested."}, "notes": ["Masses are in electron masses, at the polar phonons' energy from each band edge, and α is the Fröhlich coupling. The model leaves out short-range forces, which can trap a carrier whatever its α.", "Here k is in the reciprocal vectors of the cell that is given.", "The remaining notes are on the crystal's structure and ground state.", "The gap in r²SCAN is typically 20 to 30% too narrow, by our tests."], "caution": "Some of these results are doubtful; see the notes after them.", "structure": {"cell": {"a": 7.135, "b": 7.245, "c": 10.152}, "sites": [["Mg", "4c", 0.25, 0.25, 0.25], ["Ga", "4e", 0, 0.25, 0.6367], ["Al", "4a", 0, 0, 0], ["S", "8h", 0, 0.0083, 0.2361], ["S", "8i", 0.2338, 0.25, 0.0003]], "relaxed_in": "r²SCAN", "starting_structure": "a calculated one from the Alexandria database"}, "values": {"electron_frohlich_coupling": 0.628, "electron_polaron_binding_meV": 31, "electron_polaron_mass_m_e": 0.21, "hole_frohlich_coupling": 1.35, "hole_polaron_binding_meV": 68, "hole_polaron_mass_m_e": 0.98, "mean_longitudinal_polar_phonon_meV": 48}, "ground_state": {"method": "r²SCAN", "program": "dft", "energy_above_hull_meV_per_atom": 42, "magnetic_order": "none"}, "notes_on_the_results": {"notes": ["ε∞ is 5.97 and ε₀ is 12.0, and 1/ε∞ − 1/ε₀, as a mean over directions, is 0.0840. The longitudinal polar modes that screen most lie between 36 and 56 meV.", "Electrons, at Γ: the conductivity mass is 0.19, and α uses ⟨√m⟩² = 0.19. Summed over the polar modes, α is 0.63, and with a mean phonon of 48 meV the length √(ħ/2mω) is 20.1 Å. The polaron is bound by 30.6 meV, and its mass is 0.21.", "Holes, at a point near k = (0, 0.17, 0): the conductivity mass is 0.65, and α uses ⟨√m⟩² = 0.93. Summed over the polar modes, α is 1.35, and with a mean phonon of 49 meV the length √(ħ/2mω) is 9.1 Å. The polaron is bound by 67.7 meV, and its mass is 0.98. With the band's anisotropy, the coupling is taken to add to the polaron's mass as α = 2.16 would in a round band. By direction and band, the masses run from about 0.24 to 4.1 or more, so one mass stands for them only roughly.", "With so narrow a calculated gap, ε∞ and a light band's mass can be far off, and the polarons' values with them."]}, "run_times": {"this_property": ["r²SCAN DFPT Γ-point phonons, permittivity and Born charges with their ground state (14 atoms, 108 k-points, 432-point k-mesh for the density and further k-points of its own for the field's response): 1.9 min on 16 vCPUs (Intel Xeon).", "r²SCAN single point with band energies, 2 runs (14 atoms, 48 k-points): 4 s (bands at 56 k-points) and 9 s (bands at 99 k-points) on 16 vCPUs.", "r²SCAN single point with band energies (14 atoms, 48 k-points, bands at 1 k-point): 12 s on 4 vCPUs (Intel Xeon).", "Together these used 34 vCPU-minutes."]}}